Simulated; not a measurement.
{"formula": "K2ZnS2", "space_group": "Ibam", "property": "relaxed structure and formation energy", "method": {"name": "r²SCAN+rVV10", "program": "dft"}, "notes": ["A learned potential took the relaxation's first steps, and DFT finished it. No distortion of lower symmetry was looked for, except any that an order of spins or orbitals brings, so the crystal may be unstable against one.", "The hull is built from a list of measured and predicted phases of these elements, in the same method. Most of those were relaxed by a learned potential and then loosely by DFT, which in a few left the potential's cell as it was.", "The formation energy is relative to bcc K, hcp Zn and orthorhombic S₈.", "The relaxed crystal is itself among the listed phases, one from the Materials Project.", "The gap in r²SCAN+rVV10 is typically 20 to 30% too narrow, by our tests."], "values": {"formation_energy_eV_per_atom": -1.273, "energy_above_hull_meV_per_atom": 0, "cohesive_energy_eV_per_atom": 3.21, "band_gap_eV": 3.3, "gap_is_direct": true, "least_direct_gap_eV": 3.3, "density_g_per_cm3": 2.69, "volume_Å3_per_atom": 25.62, "magnetic_order": "none", "dimensions_of_bonding": 3, "is_polar": false, "nearest_neighbours_Å": {"Zn–S": 2.37, "K–S": 3.17}, "neighbours": {"K": "6 S at 3.17 to 3.51 Å and 2 Zn at 3.25 Å [KS₆ octahedron, uneven bonds, angles 64 to 105°]", "Zn": "4 S at 2.37 Å [ZnS₄ tetrahedron, angles 99 to 116°]", "S": "2 Zn at 2.37 Å (81° apart) and 6 K at 3.17 to 3.51 Å"}, "shortest_distances_of_other_pairs_Å": {"Zn–Zn": 3.07, "K–K": 3.79}, "lowest_mixture_of_other_formulas": [{"formula": "K6ZnS4", "space_group": "P6_3mc", "share_of_atoms": 0.55, "formation_energy_eV_per_atom": -1.294, "structure_is_from": "the Materials Project"}, {"formula": "K2Zn3S4", "space_group": "Ibam", "share_of_atoms": 0.45, "formation_energy_eV_per_atom": -1.145, "structure_is_from": "the Materials Project"}], "energy_above_that_mixture_meV_per_atom": -46}, "measured": ["Measured: band gap 3.9 eV (powder, diffuse reflectance).", "Measured: optical gap 3.9 eV (powder, diffuse reflectance)."], "structure": {"cell": {"a": 6.643, "b": 12.581, "c": 6.132}, "sites": [["K", "8j", 0.1677, 0.3542, 0], ["Zn", "4a", 0, 0, 0.25], ["S", "8j", 0.1896, 0.1028, 0]], "relaxed_in": "r²SCAN+rVV10", "before_relaxation": {"source": "a calculated one from the Materials Project", "space_group": "Ibam", "cell": {"a": 6.718, "b": 12.635, "c": 6.169}, "sites": [["K", "8j", 0.1658, 0.3548, 0], ["Zn", "4a", 0, 0, 0.25], ["S", "8j", 0.1882, 0.102, 0]]}}, "notes_on_the_results": {"notes": ["Through its 4 S, Zn shares edges with 2 Zn. That count leaves out K.", "Learned potentials relaxed some other structures of this formula and put them higher, and DFT didn't calculate them. The nearest is in space group Pbcm, and is estimated to lie about 140 meV per atom higher.", "No moments survive from a start with parallel spins.", "The band gap is direct, at Γ."], "on_the_method": {"known_error": "On compounds with a large volume per atom in our tests, it missed measured formation enthalpies by 0.06 eV per atom and volumes by 1.7% on average. Its competing phases and elements may have used any of our builds. Put on one zero, their energies agreed within 0.13 meV per atom in nine of ten, but about one magnetic run in fifty ended in another state."}}, "run_times": {"relaxation_and_ground_state": ["r²SCAN+rVV10 single point, 2 runs (10 atoms): 14 s (147 k-points) and 17 s (32 k-points, spin-polarised) on 4 vCPUs (Intel Xeon).", "r²SCAN+rVV10 relaxation (10 atoms, 32 k-points, 5 steps): 18 s on 4 vCPUs (Intel Xeon).", "r²SCAN+rVV10 single point with band energies (10 atoms, 32 k-points, bands at 62 k-points): 5 s on 16 vCPUs (AMD EPYC).", "r²SCAN+rVV10 single point with band energies (10 atoms, 32 k-points, bands at 4 k-points): 6 s on 4 vCPUs (Intel Xeon).", "Together these used 5.0 vCPU-minutes."]}}